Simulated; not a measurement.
{"formula": "Gd3NbO7", "space_group": "Pc", "property": "relaxed structure and formation energy", "method": {"name": "r²SCAN", "program": "dft", "known_error": "On oxides and halides in our tests, it missed measured formation enthalpies by 0.07 eV per atom and volumes by 1% on average. Its competing phases and elements may have used any of our builds. Put on one zero, their energies agreed within 0.13 meV per atom in nine of ten, but about one magnetic run in fifty ended in another state."}, "notes": ["A learned potential took the relaxation's first steps, and DFT finished it. No distortion of lower symmetry was looked for, except any that an order of spins or orbitals brings, so the crystal may be unstable against one.", "The hull is built from a list of measured and predicted phases of these elements, in the same method. Most of those were relaxed by a learned potential and then loosely by DFT, which in a few left the potential's cell as it was.", "In our tests the cohesive energies of 22 transition metals missed by 0.4 eV per atom on average, and a compound carries its elements' errors in proportion.", "A label such as Gd1 counts that element's sites, in the structure's order.", "The formation energy is relative to ferromagnetic hcp Gd, bcc Nb and O₂ molecules.", "In a wide-gap oxide of Ti, V, Nb, Ta, Mo or W, the gap in r²SCAN is typically 0 to 15% below the measured edge of absorption, by our tests.", "r²SCAN can choose the wrong magnetic order, or give one to a crystal that really has none."], "caution": "Some of these results are doubtful; see the notes after them.", "values": {"formation_energy_eV_per_atom": -3.445, "energy_above_hull_meV_per_atom": 116, "cohesive_energy_eV_per_atom": 6.93, "band_gap_eV": 3.25, "gap_is_direct": false, "least_direct_gap_eV": 3.31, "density_g_per_cm3": 7.26, "volume_Å3_per_atom": 14.08, "magnetic_order": "antiferromagnetic", "kind_of_order_is_decided_in_this_method": false, "net_moment_μB_per_formula_unit": 0.0, "dimensions_of_bonding": 3, "is_polar": true, "nearest_neighbours_Å": {"Nb–O": 1.89, "Gd–O": 2.17}, "neighbours": {"Gd1": "5 O at 2.17 to 2.37 Å [distorted GdO₅ square pyramid]", "Gd2": "6 O at 2.20 to 2.45 Å", "Gd3": "8 O at 2.30 to 2.66 Å [distorted GdO₈ triangular dodecahedron]", "Nb": "6 O (4 at 1.89 to 1.94 and 2 at 2.30 to 2.34 Å) [NbO₆ octahedron, uneven bonds, angles 73 to 104°]", "O1": "4 Gd (3 at 2.17 to 2.26 and 1 at 2.66 Å)", "O2": "4 Gd at 2.25 to 2.34 Å", "O3": "3 Gd (1 at 2.23, 1 at 2.30 and 1 at 2.55 Å) and 1 Nb at 2.34 Å", "O4": "1 Nb at 1.94 Å and 3 Gd (1 at 2.42, 1 at 2.45 and 1 at 2.55 Å)", "O5": "2 Nb at 1.90 and 2.30 Å and 1 Gd at 2.36 Å", "O6": "1 Nb at 1.94 Å and 2 Gd at 2.17 and 2.50 Å", "O7": "1 Nb at 1.89 Å and 2 Gd at 2.35 and 2.37 Å"}, "shortest_distances_of_other_pairs_Å": {"Gd–Nb": 3.42, "Gd–Gd": 3.42, "Nb–Nb": 3.85}, "lowest_mixture_of_other_formulas": [{"formula": "GdNbO4", "space_group": "C2/c", "share_of_atoms": 0.545, "formation_energy_eV_per_atom": -3.412, "structure_is_from": "the Materials Project"}, {"formula": "Gd2O3", "space_group": "Ia-3", "share_of_atoms": 0.455, "formation_energy_eV_per_atom": -3.722, "structure_is_from": "the Materials Project"}], "energy_above_that_mixture_meV_per_atom": 108}, "structure": {"cell": {"a": 8.136, "b": 5.625, "c": 7.661, "beta": 117.95}, "sites": [["Gd", "2a", 0, -0.0044, 0], ["Gd", "2a", 0.216, 0.4768, 0.925], ["Gd", "2a", 0.4596, 0.0336, 0.3705], ["Nb", "2a", 0.6799, 0.4696, 0.7449], ["O", "2a", 0.1255, 0.1167, 0.8066], ["O", "2a", 0.2082, 0.2859, 0.185], ["O", "2a", 0.4048, 0.2482, 0.6321], ["O", "2a", 0.5115, 0.268, 0.1157], ["O", "2a", 0.6728, 0.349, 0.5101], ["O", "2a", 0.7404, 0.185, 0.9055], ["O", "2a", 0.9183, 0.3873, 0.3539]], "relaxed_in": "r²SCAN", "before_relaxation": {"source": "a calculated one from the Alexandria database", "space_group": "Pc", "cell": {"a": 8.209, "b": 5.724, "c": 7.702, "beta": 117.05}, "sites": [["Gd", "2a", 0, 0.0023, 0], ["Gd", "2a", 0.2183, 0.4791, 0.9279], ["Gd", "2a", 0.4452, 0.0344, 0.3654], ["Nb", "2a", 0.6879, 0.4859, 0.7464], ["O", "2a", 0.0992, 0.1367, 0.7934], ["O", "2a", 0.1998, 0.2871, 0.1818], ["O", "2a", 0.3456, 0.2002, 0.6047], ["O", "2a", 0.5018, 0.2751, 0.1066], ["O", "2a", 0.6543, 0.3583, 0.4953], ["O", "2a", 0.722, 0.1882, 0.8767], ["O", "2a", 0.9172, 0.3711, 0.3422]]}}, "notes_on_the_results": {"notes": ["The crystal's relaxation moved far from the starting structure.", "Through its 5 O, Gd1 shares edges with 2 Gd, and corners with 7 Gd (Gd–O–Gd 99 to 131°) and 2 Nb. Through its 6 O, Gd2 shares edges with 4 Gd and 1 Nb, and corners with 6 Gd (Gd–O–Gd 99 to 149°) and 1 Nb. Through its 8 O, Gd3 shares edges with 6 Gd and 3 Nb, and corners with 3 Gd and 1 Nb. Through its 6 O, Nb shares edges with 4 Gd, and corners with 4 Gd and 2 Nb (Nb–O–Nb 133°).", "The crystal lies 116 meV per atom above another structure of this formula, one from the Materials Project in space group C222_1. That structure has a formation energy of −3.560 eV per atom and 13.8 Å³ per atom, and is listed with 22 atoms in its primitive cell. On its own mesh of k-points, that structure's gap is 3.2 eV in r²SCAN (a full calculation may find another magnetic order, and a gap that differs by about 1 eV). The Materials Project or the COD lists a sample in that space group.", "The magnetic order is undecided, since the lowest states are too close to rank with confidence.", "The gap depends on the order: in r²SCAN and on the same k-points, another state, with a net moment of 7.0 μB per formula unit, has a gap that is 0.12 eV narrower.", "The band gap is indirect, from the zone-boundary point k = (0.5, 0, 0) to the zone-boundary point k = (0.5, 0.5, 0). The least direct gap lies at the zone-boundary point k = (0.5, 0, 0). Here k is in the reciprocal axes of the conventional cell."]}, "run_times": {"relaxation_and_ground_state": ["The learned potential PET-OMat, first guess at the structure, which DFT may not use (22 atoms): 12 s on 4 vCPUs (AMD EPYC).", "r²SCAN single point, 7 runs (22 atoms, 36 k-points, spin-polarised): from 46 s (light settings) to 75 s on 4 vCPUs (Intel Xeon), summing to 7.0 min.", "r²SCAN single point, 42 runs (spin-polarised): from 9 s (22 atoms, 36 k-points, light settings) to 53 s (22 atoms, 144 k-points) on 16 vCPUs, summing to 14 min.", "r²SCAN relaxation (22 atoms, 36 k-points, spin-polarised, 10 steps): 43 s on 16 vCPUs (AMD EPYC).", "r²SCAN single point with band energies, 2 runs (22 atoms, 144 k-points, spin-polarised): 66 s (bands at 51 k-points) and 94 s (bands at 149 k-points) on 16 vCPUs (AMD EPYC).", "Together these used 5.0 vCPU-hours."]}}